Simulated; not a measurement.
{"material": "amorphous Hf₇₇Si₂₃ oxynitride with 25% N", "family": "amorphous high-κ oxides", "design": {"base": "Hf", "second": "Si", "second_percent": 23, "third": null, "third_percent": 0, "fourth": null, "fourth_percent": 0, "nitrogen": 25}, "nominal_atomic_percent": {"Hf": 27.72, "N": 16.0, "O": 48.0, "Si": 8.28}, "method": "One cell of this glass, which learned potentials quenched from the melt and DFT then relaxed. One cell's values scatter about the glass's. Springs kept the hot anions from pairing. So fast a quench leaves more disorder than a real glass has, and the composition may really crystallise or unmix. VASP then calculated the cells in r²SCAN+rVV10 at one k-point, without spin. A cell counts as relaxed if no force is over 0.15 eV/Å. A learned potential proposes how the ions follow a strain or a field, and directions in which it slides are pinned. That can leave one cell's modulus a fifth too high. The moduli are Voigt's averages, an upper bound. Neighbours are counted within 1.32 times the cation's usual distance to its three nearest anions, and their means are over the cations. The mean bond length averages each kind of bond's median. The formation energy is from the elements' crystals and molecules, whose runs had their own cutoff and k-meshes, with no correction. The electrons' responses are plain r²SCAN's. The spectrum is of independent electrons on a finer mesh, with the empty bands raised by HSE06's shift. Tauc's line is fitted where α is 30,000 to 200,000 per cm, and no gap is given where it ends well below the cells' lowest transitions. The index is at 633 nm, from ε∞ in a finite field, with that spectrum's dispersion.", "check_against_measurements": {"summary": "Against measurements on dense films and bulk glasses of oxides and oxynitrides, this method's mean error, and its root-mean-square error in a change, were: density 1% low and 5% (45 cases); Young's modulus 18% low and 21% (29 cases); index 1% high and 3% (34 cases); dielectric constant κ 3% low and 37% (76 cases); Tauc gap 13% low and 23% (31 cases, and 1 with no value). Over amorphous materials of all sorts, they were 1% high and 2% for 50 bond lengths, and 1% high and 13% for 53 coordination numbers. No formation energy or thermal conductivity was compared.", "properties": {"density": {"bar": "met", "least_change_taken_as_resolved": "12%"}, "Young's modulus": {"bar": "missed, with an error in a change of 21% (23% among films), against a bar of 11% and 64% for predicting no change", "least_change_taken_as_resolved": "26%"}, "refractive index": {"bar": "missed, with an error in a change of 4.1% among films, against a bar of 3.5% and 19% for predicting no change", "least_change_taken_as_resolved": "7%"}, "dielectric constant κ": {"bar": "missed, with an error in a change of 37% (45% among films), against a bar of 15% and 90% for predicting no change", "least_change_taken_as_resolved": "57%"}, "Tauc gap": {"bar": "missed, with an error in a change of 23%, against a bar of 9% and 39% for predicting no change", "least_change_taken_as_resolved": "26%"}, "mean bond length": {"bar": "missed, with an error in a change of 2.7% among films, against a bar of 2% and 22% for predicting no change", "least_change_taken_as_resolved": "4%"}, "mean coordination number": {"bar": "missed, with an error in a change of 13% (15% among films), against a bar of 10% and 69% for predicting no change", "least_change_taken_as_resolved": "17%"}}}, "atoms_in_the_cell": {"Hf": 28, "N": 16, "O": 48, "Si": 8}, "density_g_per_cm3": 8.336, "youngs_modulus_gpa": 148.148, "mean_coordination": 5.75, "mean_bond_length_angstrom": 2.058, "formation_energy_ev_per_atom": -3.014, "bulk_modulus_gpa": 102.21, "shear_modulus_gpa": 58.862, "failures": [], "structure_from_the_learned_potential": {"cubic_cell_side_angstrom": 10.837, "positions_angstrom": {"Hf": [[1.202, 9.365, 6.553], [4.878, 3.494, 4.406], [7.76, 3.779, 6.309], [0.391, 6.919, 8.975], [9.972, 1.502, 6.584], [8.398, 9.266, 6.118], [6.244, 7.429, 1.123], [2.269, 4.396, 10.013], [10.198, 6.805, 5.602], [4.582, 1.713, 9.925], [1.871, 4.874, 3.303], [7.74, 0.986, 3.757], [7.575, 5.951, 3.851], [9.91, 0.097, 1.659], [1.608, 9.048, 3.484], [2.237, 0.192, 1.234], [10.227, 3.558, 9.182], [1.877, 1.601, 4.029], [5.207, 5.233, 7.15], [8.113, 6.826, 8.835], [4.528, 9.089, 6.665], [6.105, 1.152, 6.696], [2.644, 7.083, 1.108], [4.166, 7.144, 4.261], [10.133, 10.304, 9.392], [7.58, 3.474, 1.064], [2.712, 1.757, 7.141], [6.772, 10.837, 0.882]], "N": [[8.595, 7.884, 4.449], [6.665, 7.816, 9.796], [8.86, 1.911, 2.295], [8.503, 4.499, 2.698], [2.296, 7.112, 3.188], [8.11, 10.096, 2.502], [4.208, 8.874, 8.786], [0.767, 0.604, 2.679], [4.176, 3.715, 0.179], [4.458, 6.478, 0.69], [1.053, 4.924, 8.282], [6.265, 4.865, 5.146], [2.992, 3.063, 2.956], [5.463, 9.257, 0.794], [2.853, 8.727, 5.451], [3.074, 10.807, 3.349]], "O": [[4.65, 5.318, 9.083], [8.674, 10.743, 10.727], [5.841, 0.483, 2.908], [5.826, 6.616, 3.066], [1.909, 5.173, 1.343], [10.586, 1.421, 8.531], [9.566, 3.468, 7.263], [6.636, 9.757, 6.868], [9.046, 2.647, 4.801], [3.034, 0.17, 10.052], [5.996, 10.725, 9.713], [1.329, 9.176, 8.895], [7.239, 5.371, 7.741], [6.354, 1.941, 0.284], [8.913, 5.322, 5.38], [1.272, 3.025, 6.352], [0.294, 3.453, 3.417], [3.64, 2.145, 5.446], [0.188, 8.706, 4.932], [4.603, 1.116, 7.957], [4.968, 10.741, 5.378], [4.993, 7.176, 6.24], [0.448, 10.808, 0.112], [2.728, 10.528, 7.453], [2.992, 2.742, 8.881], [7.98, 1.558, 7.121], [3.914, 1.415, 1.077], [8.774, 3.248, 10.431], [0.641, 7.458, 7.087], [9.653, 5.67, 9.465], [10.388, 8.928, 2.405], [8.14, 7.366, 1.97], [8.865, 7.519, 7.062], [6.636, 5.12, 0.22], [3.684, 5.157, 4.217], [5.566, 3.291, 2.477], [3.273, 4.708, 6.727], [8.89, 0.093, 5.106], [5.004, 8.884, 3.659], [1.051, 0.633, 5.794], [1.004, 5.438, 5.374], [5.873, 3.239, 7.185], [1.925, 6.605, 10.128], [9.961, 10.115, 7.265], [9.725, 8.287, 9.453], [0.842, 3.267, 10.536], [6.476, 2.132, 4.939], [2.203, 9.074, 1.371]], "Si": [[4.136, 2.94, 1.707], [8.824, 8.564, 2.861], [5.04, 5.165, 10.653], [4.691, 10.458, 3.753], [2.842, 9.825, 8.972], [9.497, 3.256, 3.293], [5.553, 9.111, 9.866], [1.633, 4.617, 6.71]]}}, "structure_relaxed_by_dft": {"cubic_cell_side_angstrom": 10.737, "positions_angstrom": {"Hf": [[1.139, 9.248, 6.473], [4.789, 3.428, 4.374], [7.673, 3.697, 6.385], [0.364, 6.854, 8.903], [9.887, 1.448, 6.5], [8.276, 9.093, 6.175], [6.019, 7.721, 1.473], [2.361, 4.426, 9.88], [10.071, 6.695, 5.592], [4.606, 1.76, 9.717], [1.834, 4.854, 3.199], [7.619, 0.946, 3.741], [7.485, 5.834, 3.869], [9.814, 0.038, 1.652], [1.536, 9.028, 3.408], [2.263, 0.258, 1.193], [10.249, 3.482, 9.11], [1.826, 1.646, 3.997], [5.164, 5.194, 7.1], [7.994, 6.698, 9.007], [4.455, 9.035, 6.642], [6.071, 1.067, 6.673], [2.637, 7.08, 1.061], [4.019, 7.093, 4.249], [10.068, 10.2, 9.324], [7.548, 3.523, 0.986], [2.623, 1.674, 7.087], [6.714, 0.127, 0.808]], "N": [[8.473, 7.765, 4.468], [6.646, 7.885, 9.921], [8.752, 1.837, 2.272], [8.459, 4.436, 2.687], [2.197, 7.053, 3.115], [7.926, 9.928, 2.467], [4.147, 8.779, 8.752], [0.743, 0.506, 2.705], [4.238, 3.808, 0.149], [4.516, 6.533, 0.775], [1.07, 4.871, 8.153], [6.171, 4.75, 5.205], [2.984, 3.032, 2.88], [5.219, 9.466, 0.734], [2.844, 8.679, 5.318], [3.044, 0.005, 3.26]], "O": [[4.524, 5.453, 9.007], [8.596, 10.663, 10.604], [5.768, 0.569, 2.817], [5.729, 6.514, 3.197], [1.953, 5.141, 1.25], [10.692, 1.378, 8.394], [9.523, 3.396, 7.217], [6.537, 9.616, 6.94], [8.983, 2.547, 4.772], [2.956, 0.256, 9.888], [5.972, 0.004, 9.513], [1.263, 9.077, 8.861], [7.151, 5.314, 7.761], [6.341, 2.037, 0.209], [8.795, 5.207, 5.377], [1.262, 2.965, 6.159], [0.321, 3.337, 3.356], [3.591, 2.009, 5.374], [0.15, 8.579, 4.873], [4.473, 0.96, 7.786], [5.096, 10.488, 5.193], [4.923, 7.133, 6.195], [0.455, 0.038, 0.131], [2.659, 10.336, 7.36], [3.057, 2.772, 8.716], [7.937, 1.506, 7.134], [3.929, 1.489, 0.959], [8.814, 3.114, 10.364], [0.654, 7.358, 7.017], [9.617, 5.552, 9.484], [10.242, 8.784, 2.373], [7.977, 7.23, 2.016], [8.785, 7.357, 7.127], [6.717, 5.124, 10.719], [3.62, 5.118, 4.127], [5.57, 3.328, 2.459], [3.275, 4.604, 6.582], [8.708, 10.735, 5.095], [4.913, 8.747, 3.262], [1.002, 0.571, 5.712], [0.983, 5.387, 5.274], [5.817, 3.126, 7.333], [1.948, 6.582, 9.986], [9.854, 9.985, 7.22], [9.609, 8.192, 9.464], [0.989, 3.204, 10.418], [6.409, 2.117, 4.971], [2.144, 9.029, 1.296]], "Si": [[4.157, 2.982, 1.642], [8.691, 8.439, 2.872], [5.085, 5.282, 10.536], [4.655, 10.343, 3.585], [2.78, 9.721, 8.924], [9.413, 3.161, 3.257], [5.49, 9.118, 9.79], [1.627, 4.547, 6.583]]}}, "run_times": ["melt and quench on the learned potential PET-MAD-S 1.6 (with VASP's single points, to correct its pressure), 6 runs (100 atoms): 3,628 to 6,897 s each on 4 vCPUs (AMD EPYC, Intel Xeon).", "r²SCAN+rVV10 relaxation in VASP, 6 runs (100 atoms): 269 to 921 s each on 16 vCPUs (AMD EPYC, Intel Xeon).", "r²SCAN response to a field in VASP, 4 runs (100 atoms): 851 to 4,048 s each on 16 vCPUs (AMD EPYC, Intel Xeon).", "r²SCAN+rVV10 force constants in VASP, 4 runs (100 atoms): 481 to 1,805 s each on 16 vCPUs (AMD EPYC, Intel Xeon).", "r²SCAN+rVV10 elastic constants in VASP, 6 runs (100 atoms): 765 to 1,446 s each on 16 vCPUs (AMD EPYC, Intel Xeon).", "HSE06 levels in VASP, 4 runs (100 atoms): 170 to 264 s each on 16 vCPUs (AMD EPYC, Intel Xeon).", "r²SCAN optical spectrum in VASP, 4 runs (100 atoms): 527 to 1,026 s each on 16 vCPUs (AMD EPYC, Intel Xeon)."]}